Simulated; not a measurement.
{"series": "Core levels of the products of the adsorption of the chlorosilanes on bare Si₀.₅Ge₀.₅(100), with buckled dimers (p(2×2))", "what_changes": "the number of Cl", "about": "These values are gathered from the members' own records, and the series may have further members that aren't given here. A pair of members is compared in the methods that have both. The methods disagree on it if two put it in opposite orders, each by more than any stated margin, and it's otherwise too close to tell if one is within that margin. Signs are counted likewise. A percentage is null where the mean size is within the margin. Agreement between methods doesn't show that they're right.", "quantities": [{"quantity": "Si 2p3/2 binding energy from the clean face's vacuum level, in eV", "methods_and_checks": ["Plane-wave PAW DFT in VASP 6.6.1, as the difference of total energies with and without a core hole, corrected on a surface for the hole's periodic images. Each functional takes the same structure, which r²SCAN+rVV10 in our DFT code relaxed, mostly from a learned potential's proposal. Each element's binding energies are tied to one measured line, so the functionals' agreement on their size shows little, and it's their changes between members that test them. The runs have a frozen core, and on our test molecules r²SCAN's 2p shifts of Al, Si, P and S were on average 6 to 7% larger than all-electron PySCF's, by up to 0.6 eV, and some metals' were off by as large a share or more. A small shift whose initial- and final-state parts nearly cancel can be off by a larger one. A member with unlike atoms of an element gives the sort that its note names. Unless the quantity names an element, that atom can be of another element from one member to the next, as the one that binds comes first. Outside metals each face has its own zero, its vacuum level, so a change of binding energy between faces includes that of their potentials, and spectra wouldn't show it as it stands. Members can differ in their site and coverage, and their own records have the known errors."], "members": [{"member": "SiH2Cl2", "note": "2p3/2 of Si in ClH2Si, bonded to 2 H and Cl, and to Ge of the surface; its sort is unchecked against measurements", "r²SCAN": 105.95, "HSE06": 105.96, "PBEsol": 105.83}, {"member": "SiHCl3", "note": "2p3/2 of Si in Cl2HSi, bonded to H and 2 Cl, and to Ge of the surface; its sort is unchecked against measurements", "r²SCAN": 106.71, "HSE06": 106.74, "PBEsol": 106.55}, {"member": "SiCl4", "note": "2p3/2 of Si in Cl3Si, bonded to 3 Cl, and to Ge of the surface; its sort is unchecked against measurements", "r²SCAN": 107.29, "HSE06": 107.35, "PBEsol": 107.08}], "agreement": {"margin": 0.1, "all methods": {"on_each_member's_sign": {"agree": 3, "disagree": 0}, "on_each_pair's_order": {"agree": 3, "disagree": 0}}, "HSE06 against r²SCAN": {"on_each_member's_sign": {"agree": 3, "disagree": 0}, "on_each_pair's_order": {"agree": 3, "disagree": 0}, "mean_difference": 0.0333, "mean_absolute_difference_as_percent_of_the_mean_size": 0.0, "mean_absolute_difference_in_changes_between_members_as_percent_of_their_mean_size": 3.7}, "PBEsol against r²SCAN": {"on_each_member's_sign": {"agree": 3, "disagree": 0}, "on_each_pair's_order": {"agree": 3, "disagree": 0}, "mean_difference": -0.163, "mean_absolute_difference_as_percent_of_the_mean_size": 0.2, "mean_absolute_difference_in_changes_between_members_as_percent_of_their_mean_size": 6.7}}}, {"quantity": "shift of the named atom's line from the free molecule's, in eV", "methods_and_checks": ["Plane-wave PAW DFT in VASP 6.6.1, as the difference of total energies with and without a core hole, corrected on a surface for the hole's periodic images. Each functional takes the same structure, which r²SCAN+rVV10 in our DFT code relaxed, mostly from a learned potential's proposal. Each element's binding energies are tied to one measured line, so the functionals' agreement on their size shows little, and it's their changes between members that test them. The runs have a frozen core, and on our test molecules r²SCAN's 2p shifts of Al, Si, P and S were on average 6 to 7% larger than all-electron PySCF's, by up to 0.6 eV, and some metals' were off by as large a share or more. A small shift whose initial- and final-state parts nearly cancel can be off by a larger one. A member with unlike atoms of an element gives the sort that its note names. Unless the quantity names an element, that atom can be of another element from one member to the next, as the one that binds comes first. Outside metals each face has its own zero, its vacuum level, so a change of binding energy between faces includes that of their potentials, and spectra wouldn't show it as it stands. Members can differ in their site and coverage, and their own records have the known errors."], "members": [{"member": "SiH2Cl2", "note": "2p3/2 of Si in ClH2Si, bonded to 2 H and Cl, and to Ge of the surface; counted from free SiH2Cl2's Si bonded to 2 H and 2 Cl; its sort is unchecked against measurements", "r²SCAN": -2.9, "HSE06": -2.92, "PBEsol": -2.91}, {"member": "SiHCl3", "note": "2p3/2 of Si in Cl2HSi, bonded to H and 2 Cl, and to Ge of the surface; counted from free SiHCl3's Si bonded to H and 3 Cl; its sort is unchecked against measurements", "r²SCAN": -2.84, "HSE06": -2.87, "PBEsol": -2.84}, {"member": "SiCl4", "note": "2p3/2 of Si in Cl3Si, bonded to 3 Cl, and to Ge of the surface; counted from free SiCl4's Si bonded to 4 Cl; its sort is unchecked against measurements", "r²SCAN": -2.91, "HSE06": -2.93, "PBEsol": -2.91}], "agreement": {"margin": 0.1, "all methods": {"on_each_member's_sign": {"agree": 3, "disagree": 0}, "on_each_pair's_order": {"agree": 0, "disagree": 0, "too_close_to_tell": 3}}, "HSE06 against r²SCAN": {"on_each_member's_sign": {"agree": 3, "disagree": 0}, "on_each_pair's_order": {"agree": 0, "disagree": 0, "too_close_to_tell": 3}, "mean_difference": -0.0233, "mean_absolute_difference_as_percent_of_the_mean_size": 0.8, "mean_absolute_difference_in_changes_between_members_as_percent_of_their_mean_size": null}, "PBEsol against r²SCAN": {"on_each_member's_sign": {"agree": 3, "disagree": 0}, "on_each_pair's_order": {"agree": 0, "disagree": 0, "too_close_to_tell": 3}, "mean_difference": -0.00333, "mean_absolute_difference_as_percent_of_the_mean_size": 0.1, "mean_absolute_difference_in_changes_between_members_as_percent_of_their_mean_size": null}}}, {"quantity": "Cl 2p3/2 binding energy from the clean face's vacuum level, in eV", "methods_and_checks": ["Plane-wave PAW DFT in VASP 6.6.1, as the difference of total energies with and without a core hole, corrected on a surface for the hole's periodic images. Each functional takes the same structure, which r²SCAN+rVV10 in our DFT code relaxed, mostly from a learned potential's proposal. Each element's binding energies are tied to one measured line, so the functionals' agreement on their size shows little, and it's their changes between members that test them. The runs have a frozen core, and on our test molecules r²SCAN's 2p shifts of Al, Si, P and S were on average 6 to 7% larger than all-electron PySCF's, by up to 0.6 eV, and some metals' were off by as large a share or more. A small shift whose initial- and final-state parts nearly cancel can be off by a larger one. A member with unlike atoms of an element gives the sort that its note names. Unless the quantity names an element, that atom can be of another element from one member to the next, as the one that binds comes first. Outside metals each face has its own zero, its vacuum level, so a change of binding energy between faces includes that of their potentials, and spectra wouldn't show it as it stands. Members can differ in their site and coverage, and their own records have the known errors."], "members": [{"member": "SiH2Cl2", "note": "2p3/2 of Cl, bonded to Si of the surface; its sort is unchecked against measurements", "r²SCAN": 203.94, "HSE06": 203.86, "PBEsol": 203.87}, {"member": "SiHCl3", "note": "2p3/2 of Cl, bonded to Si of the surface; its sort is unchecked against measurements", "r²SCAN": 203.92, "HSE06": 203.85, "PBEsol": 203.85}, {"member": "SiCl4", "note": "2p3/2 of Cl, bonded to Si of the surface; its sort is unchecked against measurements", "r²SCAN": 203.88, "HSE06": 203.81, "PBEsol": 203.81}], "agreement": {"margin": 0.1, "all methods": {"on_each_member's_sign": {"agree": 3, "disagree": 0}, "on_each_pair's_order": {"agree": 0, "disagree": 0, "too_close_to_tell": 3}}, "HSE06 against r²SCAN": {"on_each_member's_sign": {"agree": 3, "disagree": 0}, "on_each_pair's_order": {"agree": 0, "disagree": 0, "too_close_to_tell": 3}, "mean_difference": -0.0733, "mean_absolute_difference_as_percent_of_the_mean_size": 0.0, "mean_absolute_difference_in_changes_between_members_as_percent_of_their_mean_size": null}, "PBEsol against r²SCAN": {"on_each_member's_sign": {"agree": 3, "disagree": 0}, "on_each_pair's_order": {"agree": 0, "disagree": 0, "too_close_to_tell": 3}, "mean_difference": -0.07, "mean_absolute_difference_as_percent_of_the_mean_size": 0.0, "mean_absolute_difference_in_changes_between_members_as_percent_of_their_mean_size": null}}}, {"quantity": "shift from the substrate's own line, of a surface atom that the species has changed, in eV", "methods_and_checks": ["Plane-wave PAW DFT in VASP 6.6.1, as the difference of total energies with and without a core hole, corrected on a surface for the hole's periodic images. Each functional takes the same structure, which r²SCAN+rVV10 in our DFT code relaxed, mostly from a learned potential's proposal. Each element's binding energies are tied to one measured line, so the functionals' agreement on their size shows little, and it's their changes between members that test them. The runs have a frozen core, and on our test molecules r²SCAN's 2p shifts of Al, Si, P and S were on average 6 to 7% larger than all-electron PySCF's, by up to 0.6 eV, and some metals' were off by as large a share or more. A small shift whose initial- and final-state parts nearly cancel can be off by a larger one. A member with unlike atoms of an element gives the sort that its note names. Unless the quantity names an element, that atom can be of another element from one member to the next, as the one that binds comes first. Outside metals each face has its own zero, its vacuum level, so a change of binding energy between faces includes that of their potentials, and spectra wouldn't show it as it stands. Members can differ in their site and coverage, and their own records have the known errors."], "members": [{"member": "SiH2Cl2", "note": "3d5/2 of surface Ge bonded to 3 Si, and to Si of the species; its sort is unchecked against measurements", "r²SCAN": 0.14, "HSE06": 0.17, "PBEsol": 0.13}, {"member": "SiHCl3", "note": "3d5/2 of surface Ge bonded to 3 Si, and to Si of the species; its sort is unchecked against measurements", "r²SCAN": 0.19, "HSE06": 0.23, "PBEsol": 0.18}, {"member": "SiCl4", "note": "3d5/2 of surface Ge bonded to 3 Si, and to Si of the species; its sort is unchecked against measurements", "r²SCAN": 0.2, "HSE06": 0.24, "PBEsol": 0.19}], "agreement": {"margin": 0.1, "all methods": {"on_each_member's_sign": {"agree": 3, "disagree": 0}, "on_each_pair's_order": {"agree": 0, "disagree": 0, "too_close_to_tell": 3}}, "HSE06 against r²SCAN": {"on_each_member's_sign": {"agree": 3, "disagree": 0}, "on_each_pair's_order": {"agree": 0, "disagree": 0, "too_close_to_tell": 3}, "mean_difference": 0.0367, "mean_absolute_difference_as_percent_of_the_mean_size": 20.8, "mean_absolute_difference_in_changes_between_members_as_percent_of_their_mean_size": null}, "PBEsol against r²SCAN": {"on_each_member's_sign": {"agree": 3, "disagree": 0}, "on_each_pair's_order": {"agree": 0, "disagree": 0, "too_close_to_tell": 3}, "mean_difference": -0.01, "mean_absolute_difference_as_percent_of_the_mean_size": 5.7, "mean_absolute_difference_in_changes_between_members_as_percent_of_their_mean_size": null}}}]}